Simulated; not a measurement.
{"series": "desorption of a radical, as the site changes (reaction: H* → H(g); crystal: InAs; face: (001)-β2(2×4); cover of the other sites: none; other atom's group: nothing)", "what_changes": "the site", "about": "These values are gathered from the members' own records, and the series may have further members that aren't given here. A pair of members is compared in the methods that have both. The methods disagree on it if two put it in opposite orders, each by more than any stated margin, and it's otherwise too close to tell if one is within that margin. Signs are counted likewise. A percentage is null where the mean size is within the margin. Agreement between methods doesn't show that they're right.", "quantities": [{"quantity": "the desorption energy, in eV", "methods_and_checks": ["Plane-wave PAW DFT on slabs in the DFT code, with no zero-point terms. A learned potential proposed the structures, r²SCAN+rVV10 converged them, and any other method is a single point on those. Too few measurements were found to check this sort of step. Against the measured barrier to methyl's desorption from GaAs(001), whose face and coverage needn't be ours, r²SCAN+rVV10 was 0.37 eV too low (19% of its size). On the same structures the error was 0.26 eV (13%) in HSE06-D3(BJ), 0.36 eV (18%) in rev-vdW-DF2, 0.74 eV (38%) in RPBE. RPBE has no dispersion term, so can put a state that dispersion binds, as it does a large adsorbed molecule, far too high. The methods' agreement is therefore also counted without it."], "members": [{"member": "at a surface As atom", "r²SCAN+rVV10": 1.96, "HSE06-D3(BJ)": 1.9, "rev-vdW-DF2": 2.01, "RPBE": 1.79}, {"member": "at a surface In atom at the trench's edge", "r²SCAN+rVV10": 1.61, "HSE06-D3(BJ)": 1.53, "rev-vdW-DF2": 1.58, "RPBE": 1.37}], "agreement": {"margin": 0.03, "all methods but RPBE": {"on_each_member's_sign": {"agree": 2, "disagree": 0}, "on_each_pair's_order": {"agree": 1, "disagree": 0}}, "all methods": {"on_each_member's_sign": {"agree": 2, "disagree": 0}, "on_each_pair's_order": {"agree": 1, "disagree": 0}}, "HSE06-D3(BJ) against r²SCAN+rVV10": {"on_each_member's_sign": {"agree": 2, "disagree": 0}, "on_each_pair's_order": {"agree": 1, "disagree": 0}, "mean_difference": -0.07, "mean_absolute_difference_as_percent_of_the_mean_size": 3.9, "mean_absolute_difference_in_changes_between_members_as_percent_of_their_mean_size": 5.7}, "rev-vdW-DF2 against r²SCAN+rVV10": {"on_each_member's_sign": {"agree": 2, "disagree": 0}, "on_each_pair's_order": {"agree": 1, "disagree": 0}, "mean_difference": 0.01, "mean_absolute_difference_as_percent_of_the_mean_size": 2.2, "mean_absolute_difference_in_changes_between_members_as_percent_of_their_mean_size": 22.9}, "RPBE against r²SCAN+rVV10": {"on_each_member's_sign": {"agree": 2, "disagree": 0}, "on_each_pair's_order": {"agree": 1, "disagree": 0}, "mean_difference": -0.205, "mean_absolute_difference_as_percent_of_the_mean_size": 11.5, "mean_absolute_difference_in_changes_between_members_as_percent_of_their_mean_size": 20.0}}}]}